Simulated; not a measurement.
{"formula": "BiMg2O2(AsO4)", "space_group": "Cmcm", "property": "Seebeck coefficient against doping and temperature", "of": {"carriers": "holes"}, "method": {"name": "Boltzmann equation at a constant relaxation time, on r²SCAN's bands with spin–orbit coupling", "program": "The DFT code and BoltzTraP2 26.3.1", "known_error": "In our only tests with gaps over 1 eV in r²SCAN, on three oxides and TiCoSb, whose gaps reach 2.2 eV, it fell short of all 14 measured coefficients, typically by a third."}, "notes": ["BoltzTraP2 interpolated the bands from 164 k-points that symmetry leaves distinct, and misses further points near the edges by about 1 meV.", "Each mass is that of one parabolic band with as many holes and the same conductivity or Seebeck coefficient.", "The values without an axis are for grains of all orientations side by side.", "While one sign of carrier conducts, the coefficient depends on how the relaxation time changes with energy, and not on its length. The second set of values has scattering in proportion to the density of states, which in doped crystals missed measurements by more, nearly always falling short, and sometimes had the wrong sign.", "Doping only moves the Fermi level in the static crystal's bands, which is crude at 10²¹ per cm³. Phonon drag and polarons are left out, and whether the crystal can be so doped or so heated isn't calculated.", "The remaining notes are on the crystal's structure and ground state.", "With spin–orbit coupling a gap in r²SCAN is usually too narrow, so it needn't be nearer the real one than the gap without."], "caution": "Some of these results are doubtful; see the notes after them.", "values": {"net_doping_per_cm3": [1e+18, 1e+19, 1e+20, 1e+21], "seebeck_coefficient_microvolt_per_K": {"300 K": [733, 535, 337, 147], "600 K": [800, 602, 404, 208], "900 K": [842, 644, 445, 249]}, "seebeck_coefficient_with_scattering_by_density_of_states_microvolt_per_K": {"300 K": [692, 494, 298, 115], "600 K": [764, 566, 368, 172], "900 K": [806, 608, 410, 213]}, "seebeck_coefficient_by_axis_microvolt_per_K": {"a": {"300 K": [711, 513, 314, 118], "600 K": [769, 571, 372, 175], "900 K": [811, 612, 414, 217]}, "b": {"300 K": [721, 523, 329, 156], "600 K": [793, 595, 397, 200], "900 K": [838, 640, 442, 246]}, "c": {"300 K": [785, 587, 389, 191], "600 K": [840, 642, 443, 244], "900 K": [870, 672, 474, 275]}}, "conductivity_over_relaxation_time_1e18_per_ohm_m_s": {"300 K": [0.0082, 0.082, 0.82, 7.6], "600 K": [0.0063, 0.063, 0.63, 5.9], "900 K": [0.005, 0.05, 0.49, 4.7]}, "conductivity_over_relaxation_time_by_axis_1e18_per_ohm_m_s": {"a": {"300 K": [0.016, 0.16, 1.5, 13], "600 K": [0.0097, 0.097, 0.95, 8.3], "900 K": [0.0065, 0.065, 0.64, 5.8]}, "b": {"300 K": [0.002, 0.02, 0.2, 1.8], "600 K": [0.0015, 0.015, 0.15, 1.4], "900 K": [0.0011, 0.011, 0.11, 1.1]}, "c": {"300 K": [0.007, 0.07, 0.71, 8.1], "600 K": [0.0079, 0.079, 0.79, 8.0], "900 K": [0.0072, 0.072, 0.72, 7.1]}}, "fermi_level_below_the_valence_band_top_eV": {"300 K": [-0.16, -0.1, -0.04, 0.03], "600 K": [-0.38, -0.26, -0.14, -0.01], "900 K": [-0.61, -0.44, -0.26, -0.07]}, "conductivity_mass_in_electron_masses": {"300 K": [3.4, 3.4, 3.5, 3.7], "600 K": [4.4, 4.4, 4.5, 4.8], "900 K": [5.7, 5.7, 5.7, 6.0]}, "seebeck_mass_in_electron_masses": {"300 K": [6.4, 6.4, 6.4, 5.9], "600 K": [5.4, 5.4, 5.4, 5.2], "900 K": [4.9, 5.0, 4.9, 4.8]}, "highest_power_factor_over_relaxation_time_1e10_W_per_m_K2_s": {"300 K": 17, "600 K": 26, "900 K": 29}, "doping_at_that_power_factor_per_cm3": {"300 K": 8e+20, "600 K": 1e+21, "900 K": 1e+21}, "seebeck_coefficient_at_that_power_factor_microvolt_per_K": {"300 K": 168, "600 K": 208, "900 K": 249}, "gap_of_these_bands_eV": 3.68}, "structure": {"cell": {"a": 7.895, "b": 12.276, "c": 5.4}, "sites": [["Bi", "4c", 0, 0.093, 0.25], ["Mg", "8g", 0.1951, 0.4081, 0.25], ["As", "4c", 0, 0.6982, 0.25], ["O", "8e", 0.1696, 0, 0], ["O", "8f", 0, 0.3825, 0.0051], ["O", "8g", 0.1759, 0.7729, 0.25]], "relaxed_in": "r²SCAN", "starting_structure": "a calculated one from the Materials Project"}, "ground_state": {"method": "r²SCAN", "program": "dft", "energy_above_hull_meV_per_atom": 12, "magnetic_order": "none"}, "notes_on_the_results": {"notes": ["The bands have a gap of 3.68 eV, against a gap of 4.08 eV without spin–orbit coupling.", "Within 0.3 eV of their top, the valence bands have maxima at a point near k = (0.47, 0, 0) (2 valleys), at a point near k = (0.6, 0, 0) (2 valleys, 0.05 eV lower), at the zone-boundary point k = (0, 1, 0) (one valley, 0.12 eV lower), at a point near k = (0.15, 0.02, 0) (2 valleys, 0.24 eV lower) and further off at other points. Here k is in the reciprocal axes of the conventional cell. Valleys with a barrier of under 15 meV between them count as one.", "The highest power factor is sought among the dopings of 10¹⁷ to 10²¹ per cm³ that give the coefficient the carriers' own sign, and leave the Fermi level within 0.5 eV of the gap. At 600 and 900 K it is still rising at one of those limits.", "The remaining notes are on the crystal's structure and ground state.", "Without spin–orbit coupling, a wide gap in r²SCAN of an oxide of Bi is typically within about 10% of the measured edge of absorption."]}, "run_times": {"this_property": ["r²SCAN+SOC single point with band energies, 3 runs (20 atoms, 48 k-points): from 21 s (bands at 36 k-points) to 46 s (bands at 103 k-points) on 16 vCPUs (AMD EPYC), summing to 99 s.", "BoltzTraP2, band interpolation and Boltzmann transport (20 atoms, 16 bands, 164 irreducible k-points): 6 s on 4 vCPUs (Intel Xeon).", "BoltzTraP2, band interpolation and search for valleys (20 atoms, 16 bands, 164 irreducible k-points): 3 s on 4 vCPUs (Intel Xeon).", "Together these used 27 vCPU-minutes."]}}